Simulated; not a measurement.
{"film": "amorphous In–Ga–Zn oxide (In:Ga:Zn = 1:4:1)", "defect": "one H in an oxygen vacancy", "method": "Plane-wave PAW DFT in VASP 6.6.1, with the potentials In_d, Ga_d_GW, Zn, O and H, at 450 eV, in a periodic amorphous cell of about 72 metal atoms, made self-consistent at the one k-point (¼, ¼, ¼). Each run begins with a rough one in PBEsol, which in a charged cell gives a BRMIX warning, as it starts from neutral atoms. Every run is a single point at a structure that r²SCAN relaxed in our DFT code, in a cell that a learned potential had quenched. A defect's structure is a minimum from a search about one site. It needn't be the lowest there, nor its charge the stable one. The cell has one defect for about 100 O, and a uniform background cancels any charge. Its O are matched to the perfect film's by the least movement, which also names any vacant site, and a distance from the defect is from the nearest of that site and its H. r²SCAN and LAK are meta-GGAs, and HSE06 is a screened hybrid. A shift is a core electron's binding energy, as XPS sees it, less its element's mean in the perfect cell. An initial-state shift has no hole, and is that of the depth of r²SCAN's 1s level, for the metals too. A shift with the hole comes from the cost in total energy of taking an electron from one atom's O 1s, In 3d, Ga 2p or Zn 2p shell and out of the cell, while the valence electrons relax, without spin, and the atoms and the other core electrons are held. That cost less the 1s level's depth is set against its mean over eight O, or two atoms of that metal, drawn at random from the perfect cell, and the difference is added to the initial-state shift. A defect's cell is aligned with the perfect one on the levels of the half of the atoms that lie furthest from the defect. The atoms described are any hydroxyl's O, the nearest metal to any H on metal and, where electrons are trapped, the nearby metal or pair of metals whose spheres gain most s electrons in r²SCAN. Beside an H, those must also match the metals that hold the electrons in our DFT code. If that leaves no O or no metal, the most changed one is added, which is that within 4 Å whose 1s level the defect moves most, up or down. In, Ga and Zn count as bonded to O within 2.65, 2.35 and 2.5 Å, and to H within 2.45, 2.2 and 2.25, and H to O within 1.3.", "film's_making": "The film is modelled by 8 cubic, periodic and stoichiometric cells of 174 atoms, with no surface and no hydrogen of their own. A learned potential cooled each from a melt, at 10 K/ps from 1,900 to 700 K, at no pressure. r²SCAN relaxed the cells to zero pressure, though a cube keeps a shear stress of about 1 GPa, and aged them: it put a vacancy (neutral, and +2) or a proton at each O, or a hydride beside each metal atom, relaxed, undid that and relaxed again, and kept any form that was over 0.04 eV lower with no O–O or metal–metal bond. A wider search can still find lower ones. A sputtered or ALD film isn't made so, and its structure may differ.", "known_errors": "An initial-state shift can have the wrong sign beside a defect: in our first 450 or so defects, r²SCAN's hole added 0.4 to 1.0 eV at a hydroxyl, and took 0.3 to 1.0 eV from a metal with trapped electrons, 0.2 ± 0.1 from a hydride's metal and 0.1 ± 0.2 from an O beside a vacancy. Beside a charged defect that was alone, with no free carriers, the shifts would be roughly 0.2 eV higher for each positive charge and lower for each negative one, which can be 100% of them, and that isn't added. The few drawn atoms leave the zero of the shifts with a hole unsure by about 0.04 eV, or 8% of a shift of 0.5 eV. In five defects' cells, a cutoff of 600 eV or four k-points moved r²SCAN's shifts by at most 0.01 eV, or 2% of their mean size. Between gases, such shifts were within about 5% of those of PySCF with all electrons, though each metal had only two or three gases. No larger cell was tried, and no second code has repeated a film.", "lab_check": "Against hydroxyls' measured O 1s shifts in eight crystalline hydroxides and oxyhydroxides, r²SCAN's were 14% (0.16 eV) off on average, mostly too small, which passes our bar of 25%. LAK's and HSE06's were 12% off. In amorphous InGaZnO₄, ZnGa₂O₄ and ZnAl₂O₄, seven separations of O 1s from a metal's line, less the same in that metal's own oxide, were 92% (0.23 eV) off in r²SCAN, which misses that bar, though the sources themselves scatter by 0.1 to 0.3 eV. The shifts of metal–metal bonds in GaSe and InSe had the right sign and were 33% too small, but are too few for a test. No shift at a vacancy or a hydride was checked.", "series": "XPS shifts: single H atoms in oxygen vacancies in amorphous In–Ga–Zn oxide (In:Ga:Zn = 1:4:1)", "cell": {"name": "cell 6, site 145, from a later search", "atoms_with_no_defect": "In12 Ga48 Zn12 O102", "side_Å": 13.08, "film's_density_g/cm³": 5.53}, "charge": "−1", "hydrogen_is": "H on metal", "metals_about_the_vacant_site_in_the_perfect_film": "Ga3", "atoms_within_4_Å_of_the_defect_or_described_below,_by_their_numbers_in_this_cell,_xyz_in_Å": "the vacant site: -0.71 0.56 -1.10; H 173: 0.00 0.00 0.00; Ga 42: -0.81 -1.10 -0.68; Ga 21: -2.11 1.28 -1.62; Ga 35: 0.14 1.40 -2.34; O 164: -2.36 -0.61 -1.66; O 137: -2.09 2.46 -0.10; O 172: 1.10 -1.90 1.61; O 106: 0.39 -2.27 -1.62; O 115: 2.67 0.86 -0.50; O 85: 0.33 0.43 2.86; O 117: -2.67 0.07 1.19; O 168: -1.52 -2.52 0.33; O 95: 1.11 2.88 -1.76; O 83: 1.04 0.28 -3.59; O 123: -0.42 2.58 -3.84; In 9: 0.76 -3.35 0.21; O 163: -3.32 2.07 -2.78; Ga 23: 2.31 2.62 -0.40; Ga 32: -2.61 1.82 1.60; Ga 57: 1.65 1.67 2.67; O 86: 1.73 2.96 1.37; Ga 54: -2.84 -1.68 1.69; In 2: 2.94 -1.24 2.11; In 8: 0.24 -1.58 3.53; Ga 19: -3.71 -1.60 -2.46", "about_this_form": ["Its H is bonded as at charge +1, and metals nearby trap the two further electrons. Except in Ga-rich films with no In, such forms nearly always lie over their site's form at +1 in HSE06, even with the Fermi level at the conduction edge."], "atoms": [{"line": "O 1s of atom 117", "is": "the most changed O within 4 Å", "neighbours_(and_how_many_O_each_metal_has)": "Ga at 1.80 Å (4 O), Ga at 1.83 Å (5 O)", "from_the_defect_Å": 2.92, "in_the_perfect_film": "Ga at 1.87 Å (4 O), Ga at 1.89 Å (5 O), Ga at 2.14 Å (6 O)", "moved_from_there_Å": 0.29, "initial-state_shift_in_r²SCAN_eV": -1.2, "of_which_the_change_from_the_perfect_film_eV": -0.86, "shift_with_the_hole_eV": {"r²SCAN": -1.24, "LAK": -1.24, "HSE06": -1.3}}, {"line": "Ga 2p of atom 42", "is": "the nearest metal to an H on metal", "neighbours": "O at 1.88, 1.89 and 1.93 Å; H at 1.53 Å; nearest metal Ga at 2.87 Å", "from_the_defect_Å": 1.53, "in_the_perfect_film": "O at 1.82, 1.85, 1.88 and 1.88 Å; nearest metal Zn at 2.81 Å", "moved_from_there_Å": 0.56, "initial-state_shift_in_r²SCAN_eV": -0.45, "of_which_the_change_from_the_perfect_film_eV": -0.34, "shift_with_the_hole_eV": {"r²SCAN": -0.67, "LAK": -0.68, "HSE06": -0.75}}, {"line": "Ga 2p of atom 21", "is": "a metal with a share of the trapped electrons", "neighbours": "O at 1.85, 1.91 and 1.92 Å; nearest metal Ga at 2.37 Å", "from_the_defect_Å": 1.66, "in_the_perfect_film": "O at 1.91, 1.94, 1.94, 2.03, 2.14 and 2.19 Å; nearest metal Ga at 2.82 Å", "moved_from_there_Å": 0.85, "s_electrons_gained_in_r²SCAN": 0.16, "initial-state_shift_in_r²SCAN_eV": -0.18, "of_which_the_change_from_the_perfect_film_eV": -0.02, "shift_with_the_hole_eV": {"r²SCAN": -0.6, "LAK": -0.64, "HSE06": -0.66}}, {"line": "Ga 2p of atom 35", "is": "a metal with a share of the trapped electrons", "neighbours": "O at 1.86, 1.90 and 1.98 Å; nearest metal Ga at 2.37 Å", "from_the_defect_Å": 1.72, "in_the_perfect_film": "O at 1.80, 1.85, 1.88 and 1.98 Å; nearest metal Ga at 2.89 Å", "moved_from_there_Å": 0.45, "s_electrons_gained_in_r²SCAN": 0.16, "initial-state_shift_in_r²SCAN_eV": -0.39, "of_which_the_change_from_the_perfect_film_eV": -0.16, "shift_with_the_hole_eV": {"r²SCAN": -0.82, "LAK": -0.85, "HSE06": -0.88}}], "other_atoms_within_4_Å": {"columns": "the atom (and its neighbours), its distance from the defect in Å, its initial-state shift in r²SCAN, and the change in that from the perfect film, in eV", "rows": ["O 164 (Ga3) 2.10 -0.09 0.15", "O 137 (InGa2) 2.55 -0.01 0.29", "O 172 (In3) 2.72 -0.88 -0.10", "O 106 (In2Ga) 2.82 -0.51 -0.34", "O 115 (Ga2) 2.85 -0.81 -0.69", "O 85 (InGaZn) 2.91 -1.15 -0.05", "O 168 (InGa2Zn) 2.96 -0.36 -0.33", "O 95 (Ga3) 3.02 -0.52 -0.02", "O 83 (Ga3) 3.06 -0.02 -0.11", "O 123 (Ga3) 3.41 -0.53 -0.13", "In 9 (6 O) 3.44 -0.41 -0.07", "O 163 (InGa2) 3.44 -0.34 0.15", "Ga 23 (4 O) 3.52 -0.48 -0.17", "Ga 32 (4 O) 3.54 -0.35 -0.26", "Ga 57 (4 O) 3.56 -0.57 -0.04", "O 86 (Ga2Zn) 3.69 -0.11 -0.08", "Ga 54 (5 O) 3.70 -0.37 -0.41", "In 2 (5 O) 3.83 -0.33 0.00", "In 8 (6 O) 3.88 -0.58 -0.05", "Ga 19 (4 O) 3.94 0.00 0.11"]}, "initial-state_shifts_in_r²SCAN_of_the_cell's_101_O": {"mean_change_from_the_perfect_film_of_the_13_within_4_Å_eV": -0.16, "greatest_eV": {"here": 0.92, "at_the_same_sites_in_the_perfect_film": 0.88}, "number_over_+0.8_eV": {"here": 1, "at_the_same_sites_in_the_perfect_film": 1}}, "rough_addition_to_the_shifts_beside_the_defect_if_it_were_alone,_with_no_background_or_free_carriers,_as_a_point_charge_in_the_film's_calculated_static_permittivity_eV": -0.21, "mean_seconds_for_one_hole_on_16_vCPUs,_with_the_last_two_starting_from_r²SCAN's_orbitals": {"the start in PBEsol": 315, "r²SCAN": 490, "LAK": 498, "HSE06": 3066}, "run_times": ["r²SCAN ground state, with core levels and field gradients, in VASP, 2 runs (174 atoms): 579 to 841 s each on 16 vCPUs (AMD EPYC, Intel Xeon).", "single points with a core hole in r²SCAN, then LAK, then HSE06, in VASP, 4 runs (174 atoms): 3,541 to 5,052 s each on 16 vCPUs (AMD EPYC, Intel Xeon).", "LAK ground state, with core levels and field gradients, in VASP (174 atoms): 915 s on 16 vCPUs (AMD EPYC).", "HSE06 ground state, with core levels and field gradients, in VASP (174 atoms): 2,613 s on 16 vCPUs (Intel Xeon)."]}